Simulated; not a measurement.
{"formula": "MnV3O8", "space_group": "Cm", "property": "relaxed structure and formation energy", "method": {"name": "r²SCAN+U (U = 1.7 eV on Mn and 1 eV on V)", "program": "dft", "known_error": "On oxides and halides with a U in our tests, it missed measured formation enthalpies by 0.03 eV per atom and volumes by 1% on average. Its competing phases and elements may have used any of our builds. Put on one zero, their energies agreed within 0.13 meV per atom in nine of ten, but about one magnetic run in fifty ended in another state."}, "notes": ["A learned potential took the relaxation's first steps, and DFT finished it. No distortion of lower symmetry was looked for, except any that an order of spins or orbitals brings, so the crystal may be unstable against one.", "The hull is built from a list of measured and predicted phases of these elements, in the same method. Most of those were relaxed by a learned potential and then loosely by DFT, which in a few left the potential's cell as it was.", "The energies of the metals with a U, and of O₂, F₂ and Cl₂, each have a shift that is fitted to measured formation enthalpies.", "The states at the Fermi level are averaged over about 0.1 eV.", "A label such as V1 counts that element's sites, in the structure's order.", "The formation energy is relative to Mn's fitted energy, V's fitted energy and O₂'s fitted energy.", "The relaxed crystal is itself among the listed phases, one from the Materials Project.", "r²SCAN+U can choose the wrong magnetic order, or give one to a crystal that really has none."], "caution": "Some of these results are doubtful; see the notes after them.", "structure": {"cell": {"a": 11.831, "b": 3.731, "c": 6.534, "beta": 106.17}, "sites": [["Mn", "2a", 0, 0, 0], ["V", "2a", 0.1096, 0, 0.5815], ["V", "2a", 0.3046, 0, 0.0116], ["V", "2a", 0.4094, 0, 0.5826], ["O", "2a", 0.0843, 0, 0.326], ["O", "2a", 0.1566, 0, 0.9528], ["O", "2a", 0.2654, 0, 0.6761], ["O", "2a", 0.3498, 0, 0.3192], ["O", "2a", 0.4662, 0, 0.9521], ["O", "2a", 0.5779, 0, 0.615], ["O", "2a", 0.839, 0, 0.0175], ["O", "2a", 0.9507, 0, 0.6398]], "relaxed_in": "r²SCAN+U (U = 1.7 eV on Mn and 1 eV on V)", "before_relaxation": {"source": "a calculated one from the Alexandria database", "space_group": "Cm", "cell": {"a": 12.071, "b": 3.804, "c": 6.623, "beta": 106.23}, "sites": [["Mn", "2a", 0, 0, 0], ["V", "2a", 0.1095, 0, 0.5849], ["V", "2a", 0.3049, 0, 0.0116], ["V", "2a", 0.4106, 0, 0.5854], ["O", "2a", 0.0837, 0, 0.3267], ["O", "2a", 0.1554, 0, 0.9514], ["O", "2a", 0.2643, 0, 0.6767], ["O", "2a", 0.3492, 0, 0.3187], ["O", "2a", 0.4644, 0, 0.9477], ["O", "2a", 0.5781, 0, 0.614], ["O", "2a", 0.841, 0, 0.019], ["O", "2a", 0.9519, 0, 0.6404]]}}, "values": {"formation_energy_eV_per_atom": -2.319, "energy_above_hull_meV_per_atom": 47, "band_gap_eV": 0.0, "states_at_fermi_level_per_eV_per_atom": 0.11, "unenhanced_sommerfeld_coefficient_mJ_per_K2_per_mol_of_atoms": 0.27, "density_g_per_cm3": 4.03, "volume_Å3_per_atom": 11.54, "magnetic_order": "ferromagnetic", "kind_of_order_is_decided_in_this_method": false, "net_moment_μB_per_formula_unit": 6.0, "dimensions_of_bonding": 3, "is_polar": true, "nearest_neighbours_Å": {"V–O": 1.61, "Mn–O": 1.92}, "neighbours": {"Mn": "6 O at 1.92 to 2.26 Å [MnO₆ octahedron, uneven bonds, angles 79 to 101°]", "V1": "6 O (5 at 1.61 to 2.02 and 1 at 2.33 Å) [VO₆ octahedron, uneven bonds, angles 73 to 106°]", "V2": "6 O (1 at 1.69 and 5 at 1.91 to 2.11 Å) [VO₆ octahedron, uneven bonds, angles 76 to 102°]", "V3": "6 O (1 at 1.67, 4 at 1.94 to 1.96 and 1 at 2.32 Å) [VO₆ octahedron, uneven bonds, angles 73 to 104°]", "O1": "1 V at 1.61 Å and 1 Mn at 2.09 Å (V–O–Mn 163°)", "O2": "2 V at 1.69 and 2.33 Å and 1 Mn at 1.96 Å", "O3 and O6": "3 V at 1.77 to 2.11 Å", "O4": "2 V at 1.67 and 1.93 Å (171° apart)", "O5": "2 Mn at 1.92 Å and 2 V at 2.05 and 2.32 Å", "O7": "2 V at 1.91 Å and 1 Mn at 1.94 Å", "O8": "3 V (2 at 1.94 and 1 at 2.02 Å) and 1 Mn at 2.26 Å"}, "shortest_distances_of_other_pairs_Å": {"Mn–V": 2.99, "V–V": 3.02, "Mn–Mn": 3.73}, "lowest_mixture_of_other_formulas": [{"formula": "MnV2O6", "space_group": "C2/m", "share_of_atoms": 0.75, "formation_energy_eV_per_atom": -2.333, "structure_is_from": "the Materials Project"}, {"formula": "VO2", "space_group": "P2_1/c", "share_of_atoms": 0.25, "formation_energy_eV_per_atom": -2.465, "structure_is_from": "our own calculations"}], "energy_above_that_mixture_meV_per_atom": 47}, "notes_on_the_results": {"notes": ["Through its 6 O, Mn shares edges with 5 V, and corners with 2 Mn (Mn–O–Mn 154°) and 2 V. Through its 6 O, V1 shares edges with 1 Mn and 3 V, and corners with 1 Mn and 3 V (V–O–V 143 to 151°). Through its 6 O, V2 shares edges with 2 Mn and 2 V, and corners with 1 Mn and 3 V (V–O–V 156 to 171°). Through its 6 O, V3 shares edges with 2 Mn and 3 V, and corners with 4 V (V–O–V 143 to 171°).", "Learned potentials relaxed some other structures of this formula and put them higher, and DFT didn't calculate them. The nearest is in space group P1, and is estimated to lie about 60 meV per atom higher.", "The magnetic order is undecided, since the lowest states are too close to rank with confidence.", "Occupations of the d shells' natural orbitals, out of 1 for each spin, with U = 1.7 eV on Mn and 1 eV on V: Mn, majority 0.99 × 2, 0.98, 0.96, 0.60 and minority 0.21, 0.13, 0.07, 0.06 × 2; V1, majority 0.40 × 2, 0.34, 0.33, 0.31 and minority 0.35, 0.32, 0.28, 0.27, 0.19; V2, majority 0.79, 0.37, 0.32, 0.30, 0.28 and minority 0.32, 0.26, 0.21, 0.19, 0.12; V3, majority 0.90, 0.34, 0.33, 0.29, 0.27 and minority 0.29, 0.26, 0.21, 0.20, 0.10.", "The electrons with a U may settle in several states, and this is the lowest that a search found in this cell.", "The crystal comes out as a metal with its U, which suits insulators: a U favours moments, and an order of charges or orbitals that would open a gap can be missed."]}, "run_times": {"relaxation_and_ground_state": ["The learned potential PET-OMat, first guess at the structure, which DFT may not use (12 atoms): 12 s on 4 vCPUs (AMD EPYC).", "r²SCAN+U single point, 15 runs (12 atoms, spin-polarised): from 11 s (36 k-points, light settings) to 26 s (162 k-points, light settings) on 4 vCPUs (AMD EPYC), summing to 5.4 min.", "r²SCAN+U single point, 36 runs (spin-polarised): from 11 s (24 atoms, 81 k-points, light settings) to 65 s (24 atoms, 144 k-points) on 16 vCPUs, summing to 13 min.", "r²SCAN+U search for the lowest filling of the orbitals, 2 runs (12 atoms, spin-polarised, light settings): 19 s (30 k-points) and 33 s (16 k-points) on 4 vCPUs (AMD EPYC).", "r²SCAN+U relaxation, 7 runs (spin-polarised): from 42 s (12 atoms, 288 k-points, 8 steps) to 2.3 min (48 atoms, 36 k-points, 9 steps) on 16 vCPUs, summing to 9.9 min.", "r²SCAN+U single point with band energies, 3 runs (12 atoms, 756 k-points, spin-polarised): from 30 s (bands at 11 k-points) to 59 s (bands at 463 k-points) on 16 vCPUs (AMD EPYC), summing to 2.1 min.", "Together these used 7.2 vCPU-hours."]}}